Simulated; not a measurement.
{"formula": "BaCu(PO4)Cl", "space_group": "P2_12_12_1", "property": "relaxed structure and formation energy", "method": {"name": "r²SCAN", "program": "dft", "known_error": "On oxides and halides in our tests, it missed measured formation enthalpies by 0.07 eV per atom and volumes by 1% on average. Its competing phases and elements may have used one too. Put on one zero, their energies agreed within 0.13 meV per atom in nine of ten, but about one magnetic run in fifty ended in another state."}, "notes": ["The hull is built from a list of measured and predicted phases of these elements, in the same method. Most of those were relaxed by a learned potential and then loosely by DFT, which in a few left the potential's cell as it was.", "In our tests the cohesive energies of 22 transition metals missed by 0.4 eV per atom on average, and a compound carries its elements' errors in proportion.", "A label such as O1 counts that element's sites, in the structure's order.", "Our list of phases has no other structure of this formula, so none was compared.", "r²SCAN can choose the wrong magnetic order, or give one to a crystal that really has none."], "caution": "Some of these results are doubtful; see the notes after them.", "values": {"formation_energy_eV_per_atom": -2.344, "energy_above_hull_meV_per_atom": 0, "cohesive_energy_eV_per_atom": 5.09, "band_gap_eV": 1.5, "gap_is_direct": false, "least_direct_gap_eV": 1.52, "density_g_per_cm3": 4.4, "volume_Å3_per_atom": 15.64, "magnetic_order": "antiferromagnetic", "kind_of_order_is_decided_in_this_method": true, "net_moment_μB_per_formula_unit": 0.0, "dimensions_of_bonding": 3, "is_polar": false, "nearest_neighbours_Å": {"P–O": 1.54, "Cu–O": 1.95, "Ba–O": 2.68, "Cu–Cl": 2.79}, "neighbours": {"Ba": "7 O at 2.68 to 3.15 Å and 3 Cl (1 at 3.13, 1 at 3.16 and 1 at 3.23 Å)", "Cu": "4 O (1 at 1.95, 2 at 1.97 and 1 at 2.08 Å) and 2 Cl at 2.79 and 3.28 Å [1 more O at 3.32 Å]", "P": "4 O (2 at 1.54 and 2 at 1.55 Å)", "O1": "1 P at 1.54 Å, 1 Cu at 1.97 Å (P–O–Cu 94°) and 1 Ba at 2.68 Å", "O2, O3 and O4": "1 P at 1.54 to 1.55 Å, 1 Cu at 1.95 to 2.08 Å (P–O–Cu 90 to 131°) and 2 Ba at 2.76 to 3.15 Å", "Cl": "2 Cu at 2.79 and 3.28 Å and 3 Ba (1 at 3.13, 1 at 3.16 and 1 at 3.23 Å)"}, "shortest_distances_of_other_pairs_Å": {"Cu–P": 2.59, "Ba–P": 3.51, "Ba–Cu": 3.71}, "lowest_mixture_of_other_formulas": [{"formula": "BaCuP2O7", "space_group": "P-1", "share_of_atoms": 0.688, "formation_energy_eV_per_atom": -2.443, "structure_is_from": "the Materials Project"}, {"formula": "BaCl2", "space_group": "Fm-3m", "share_of_atoms": 0.188, "formation_energy_eV_per_atom": -2.951, "structure_is_from": "the Materials Project"}, {"formula": "CuO", "space_group": "C2/c", "share_of_atoms": 0.125, "formation_energy_eV_per_atom": -0.771, "structure_is_from": "the Materials Project"}], "energy_above_that_mixture_meV_per_atom": -15}, "structure": {"cell": {"a": 7.291, "b": 7.9, "c": 8.693}, "sites": [["Ba", "4a", 0.1265, 0.0169, 0.2039], ["Cu", "4a", 0.1354, 0.484, 0.6833], ["P", "4a", 0.1267, 0.6843, 0.9191], ["O", "4a", 0.0255, 0.0774, 0.6555], ["O", "4a", 0.0777, 0.8749, 0.914], ["O", "4a", 0.1632, 0.6399, 0.0884], ["O", "4a", 0.2062, 0.3509, 0.3131], ["Cl", "4a", 0.1723, 0.7358, 0.46]], "relaxed_in": "r²SCAN", "before_relaxation": {"source": "a calculated one from the Materials Project", "space_group": "P2_12_12_1", "cell": {"a": 7.385, "b": 7.995, "c": 8.81}, "sites": [["Ba", "4a", 0.1263, 0.0176, 0.2024], ["Cu", "4a", 0.1352, 0.4846, 0.6825], ["P", "4a", 0.1268, 0.6838, 0.9188], ["O", "4a", 0.0247, 0.077, 0.6554], ["O", "4a", 0.0782, 0.874, 0.9147], ["O", "4a", 0.163, 0.6397, 0.0874], ["O", "4a", 0.2068, 0.3503, 0.313], ["Cl", "4a", 0.1697, 0.7382, 0.4585]]}}, "notes_on_the_results": {"notes": ["DFT reaches this structure both by itself and after a learned potential has taken the relaxation's first steps. No distortion of lower symmetry was looked for, except any that an order of spins or orbitals brings, so the crystal may be unstable against one.", "Through its 7 O and 3 Cl, Ba shares faces with 2 Ba and 1 Cu, edges with 2 Ba, 4 Cu and 2 P, and corners with 2 Ba, 2 Cu and 3 P. Through its 4 O and 2 Cl, Cu shares a face with 1 Ba, edges with 4 Ba and 1 P, and corners with 2 Ba, 2 Cu (Cu–Cl–Cu 100°) and 2 P. Through its 4 O, P shares edges with 2 Ba and 1 Cu, and corners with 3 Ba and 2 Cu.", "The formation energy is relative to bcc Ba, fcc Cu, black P (measured enthalpies usually start from red P or else from white P, which lies higher), O₂ molecules and Cl₂ molecules.", "The BaCl₂ in the mixture lies 4 meV per atom below its usual form, which is in space group Pnma (COD 1528836).", "The relaxed crystal is itself among the listed phases, one from the Materials Project, and the Materials Project or the COD lists a sample in its space group.", "The band gap is indirect, from the zone-boundary point k = (0, 0, 0.5) to the zone-boundary point k = (0, 0.5, 0.5). The least direct gap lies at a point near k = (0, 0.17, 0.33). Here k is in the reciprocal axes of the conventional cell.", "Without a U, the gap in r²SCAN of a compound with moments on an open d shell can be several times too narrow."]}, "run_times": {"relaxation_and_ground_state": ["The learned potential PET-MAD, first guess at the structure, which DFT may not use (32 atoms): 12 s on 4 vCPUs (Intel Xeon).", "r²SCAN single point, 17 runs (spin-polarised): from 16 s (32 atoms, 24 k-points, light settings) to 1.7 min (32 atoms, 96 k-points) on 16 vCPUs (AMD EPYC), summing to 10 min.", "r²SCAN single point, 3 runs (32 atoms, 24 k-points, light settings): from 31 s to 55 s (spin-polarised) on 4 vCPUs (AMD EPYC), summing to 2.3 min.", "r²SCAN relaxation, 2 runs (32 atoms, spin-polarised): 37 s (3×3×3 k-mesh, 5 steps) and 49 s (24 k-points, 7 steps) on 16 vCPUs (AMD EPYC).", "r²SCAN single point with band energies, 2 runs (32 atoms, 96 k-points, spin-polarised): 2.1 min (bands at 45 k-points) and 2.2 min (bands at 74 k-points) on 16 vCPUs (AMD EPYC).", "Together these used 4.4 vCPU-hours."]}}